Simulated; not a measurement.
{"formula": "RbNaMnCl4", "space_group": "P2_1/m", "property": "altermagnetism and spin splitting", "method": {"name": "r²SCAN+U+rVV10 (U = 1.7 eV on Mn)", "program": "dft", "known_error": "Its classing of a given order agreed with a second analysis for all 137 antiferromagnets in our tests, so it is as sure as the calculated order and structure."}, "notes": ["These values belong to the calculated collinear order, which may well not be the real one, and another order would have others.", "The remaining notes are on the crystal's structure and ground state.", "In our tests on five chlorides and bromides, the gap in r²SCAN with a U was up to 1.5 eV too narrow.", "r²SCAN+U+rVV10 can choose the wrong magnetic order, or give one to a crystal that really has none."], "structure": {"cell": {"a": 6.776, "b": 6.932, "c": 8.673, "beta": 107.19}, "sites": [["Rb", "2e", 0.239, 0.25, 0.0523], ["Na", "2e", 0.2127, 0.25, 0.5527], ["Mn", "2e", 0.7618, 0.25, 0.6671], ["Cl", "2e", 0.5264, 0.25, 0.4099], ["Cl", "2e", 0.5819, 0.25, 0.8608], ["Cl", "4f", -0.0072, 0.496, 0.2843]], "relaxed_in": "r²SCAN+U+rVV10 (U = 1.7 eV on Mn)", "starting_structure": "a calculated one from the Alexandria database"}, "values": {"is_altermagnet": false, "largest_spin_moment_within_a_sphere_μB": 4.29}, "ground_state": {"method": "r²SCAN+U+rVV10", "program": "dft", "energy_above_hull_meV_per_atom": 78, "magnetic_order": "antiferromagnetic"}, "notes_on_the_results": {"notes": ["In the calculated order, spins are opposed in all of the Mn–Mn pairs at 5.19 Å and in all at 6.03 Å. The real crystal's pattern can be another.", "It isn't an altermagnet, since an inversion takes one spin's atoms to the other's, which makes the two spins' bands the same at every k-point. None of the orders that were searched is one."]}}